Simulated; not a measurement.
{"formula": "LiTaS2", "space_group": "P6_3/mmc", "property": "relaxed structure and formation energy", "method": {"name": "r²SCAN", "program": "dft", "known_error": "On compounds other than oxides and halides in our tests, it missed measured formation enthalpies by 0.06 eV per atom and volumes by 1.6% on average. Its competing phases and elements may have used any of our builds. Put on one zero, their energies agreed within 0.13 meV per atom in nine of ten, but about one magnetic run in fifty ended in another state."}, "notes": ["A learned potential took the relaxation's first steps, and DFT finished it. No distortion of lower symmetry was looked for, except any that an order of spins or orbitals brings, so the crystal may be unstable against one.", "The values with spin–orbit coupling rest on a further run, with no atom moved. All the others leave it out.", "The hull is built from a list of measured and predicted phases of these elements, in the same method. Most of those were relaxed by a learned potential and then loosely by DFT, which in a few left the potential's cell as it was.", "In our tests the cohesive energies of 22 transition metals missed by 0.4 eV per atom on average, and a compound carries its elements' errors in proportion.", "The formation energy is relative to bcc Li, bcc Ta and orthorhombic S₈.", "Our list of phases has no other structure of this formula, so none was compared.", "The relaxed crystal is itself among the listed phases, one from the Materials Project."], "structure": {"cell": {"a": 3.348, "c": 12.914}, "sites": [["Li", "2a", 0, 0, 0], ["Ta", "2b", 0, 0, 0.25], ["S", "4f", "1/3", "2/3", 0.1283]], "relaxed_in": "r²SCAN", "before_relaxation": {"source": "a calculated one from the Materials Project", "space_group": "P6_3/mmc", "cell": {"a": 3.349, "c": 12.888}, "sites": [["Li", "2a", 0, 0, 0], ["Ta", "2b", 0, 0, 0.25], ["S", "4f", "1/3", "2/3", 0.1279]]}}, "values": {"formation_energy_eV_per_atom": -1.447, "energy_above_hull_meV_per_atom": 0, "cohesive_energy_eV_per_atom": 5.31, "band_gap_eV": 0.86, "gap_is_direct": false, "least_direct_gap_eV": 1.76, "density_g_per_cm3": 6.68, "volume_Å3_per_atom": 15.67, "magnetic_order": "none", "formation_energy_with_spin_orbit_eV_per_atom": -1.441, "band_gap_with_spin_orbit_eV": 0.84, "least_direct_gap_with_spin_orbit_eV": 1.63, "dimensions_of_bonding": 3, "is_polar": false, "nearest_neighbours_Å": {"Ta–S": 2.49, "Li–S": 2.55}, "neighbours": {"Li": "6 S at 2.55 Å [LiS₆ octahedron, angles 82 to 98°]", "Ta": "6 S at 2.49 Å, 2 Li at 3.23 Å and 6 Ta at 3.35 Å [TaS₆ trigonal prism]", "S": "3 Ta at 2.49 Å and 3 Li at 2.55 Å"}, "shortest_distances_of_other_pairs_Å": {"Li–Li": 3.35}, "lowest_mixture_of_other_formulas": [{"formula": "Li2Ta3S6", "space_group": "P6_322", "share_of_atoms": 0.825, "formation_energy_eV_per_atom": -1.421, "structure_is_from": "the Materials Project"}, {"formula": "Li2S", "space_group": "Fm-3m", "share_of_atoms": 0.15, "formation_energy_eV_per_atom": -1.511, "structure_is_from": "the Materials Project"}, {"formula": "Ta", "space_group": "P-42_1m", "share_of_atoms": 0.025, "formation_energy_eV_per_atom": -0.01, "lies_below_the_elements_reference": true, "structure_is_from": "the Materials Project"}], "energy_above_that_mixture_meV_per_atom": -48}, "notes_on_the_results": {"notes": ["Through its 6 S, Li shares faces with 2 Ta, edges with 6 Li, and corners with 12 Ta. Through its 6 S, Ta shares faces with 2 Li, edges with 6 Ta, and corners with 12 Li.", "No moments survive from a start with parallel spins.", "The band gap is indirect, from Γ to a point near k = (0.17, 0.17, 0). The least direct gap lies at a point near k = (0.08, 0, 0). Here k is in the reciprocal axes of the conventional cell.", "At its size, the gap in r²SCAN is typically 20 to 40% too narrow, by our tests, and can be under half the real one."]}, "run_times": {"relaxation_and_ground_state": ["The learned potential PET-MAD, first guess at the structure, which DFT may not use (8 atoms): 12 s on 4 vCPUs (Intel Xeon).", "r²SCAN single point, 4 runs (8 atoms): from 5 s (98 k-points, spin-polarised) to 8 s (576 k-points) on 4 vCPUs (AMD EPYC), summing to 24 s.", "r²SCAN relaxation (8 atoms, 243 k-points, 5 steps): 8 s on 4 vCPUs (AMD EPYC).", "r²SCAN single point with band energies, 3 runs (8 atoms, 243 k-points): from 3 s (bands at 12 k-points) to 5 s (bands at 109 k-points) on 4 vCPUs (AMD EPYC), summing to 12 s.", "r²SCAN+SOC single point with band energies (8 atoms, 128 k-points, bands at 12 k-points): 12 s on 4 vCPUs (AMD EPYC).", "Together these used 4.5 vCPU-minutes."]}}